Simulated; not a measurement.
{"formula": "K2CaV2O7", "space_group": "P-1", "property": "dielectric response", "method": {"name": "r²SCAN perturbation theory, at 0 K", "program": "dft", "known_error": "In our tests against measurements, in r²SCAN, electronic permittivities under 5, in transition metals' compounds, were typically 10% off (4 crystals), and static ones under 20 were 4% off (85, mostly measured at room temperature)."}, "notes": ["The indices and the reflectance, at normal incidence, hold well below the gap and above the vibrations, and the polarisability is by Clausius and Mossotti's relation. A single permittivity is a mean over directions, and the single index and the reflectance follow from the mean electronic permittivity. The principal indices are listed lowest first, and the birefringence is their spread.", "Tensors have x along a and y in the plane of a and b, and a Born tensor is that of the atom at its site's listed position, with a row for each direction of the field. An element's sites are numbered in the structure's order.", "The listed frequencies are harmonic, at Γ and transverse, with each degenerate set given once. Stability away from Γ wasn't calculated.", "The remaining notes are on the crystal's structure and ground state.", "In a chromate or an alkali metal's vanadate, the gap in r²SCAN can be too wide, as four were by 15 to 23% in our tests."], "structure": {"cell": {"a": 5.799, "b": 7.148, "c": 10.433, "alpha": 99.64, "beta": 105.84, "gamma": 106.34}, "sites": [["K", "2i", 0.0775, 0.2225, 0.448], ["K", "2i", 0.3701, 0.109, 0.2112], ["Ca", "2i", 0.2792, 0.2718, 0.858], ["V", "2i", 0.1253, 0.7172, 0.8966], ["V", "2i", 0.2985, 0.7003, 0.3602], ["O", "2i", 0.0248, 0.7535, 0.0309], ["O", "2i", 0.0984, 0.8343, 0.3336], ["O", "2i", 0.1356, 0.442, 0.2535], ["O", "2i", 0.2211, 0.9373, 0.8557], ["O", "2i", 0.3724, 0.6859, 0.5232], ["O", "2i", 0.3732, 0.6266, 0.9287], ["O", "2i", 0.4379, 0.1969, 0.679]], "relaxed_in": "r²SCAN", "starting_structure": "a calculated one from the Materials Cloud three-dimensional crystals database, as copied in the data set Massive Atomic Diversity"}, "values": {"static_permittivity": 7.67, "electronic_permittivity": 3.01, "ionic_permittivity": 4.66, "refractive_index": 1.74, "principal_refractive_indices": [1.723, 1.735, 1.749], "birefringence": 0.026, "reflectance_below_the_gap": 0.072, "electronic_polarisability_Å3_per_formula_unit": 18.5, "static_permittivity_tensor": [[7.64, 0.09, 0.42], [0.09, 8.17, -0.01], [0.42, -0.01, 7.2]], "electronic_permittivity_tensor": [[3.02, 0.03, 0.01], [0.03, 2.99, 0.03], [0.01, 0.03, 3.03]], "born_charges_e": [{"site": "K1", "mean": 1.22, "tensor": [[1.3, 0, -0.02], [0, 1.16, -0.01], [-0.04, -0.11, 1.2]]}, {"site": "K2", "mean": 1.21, "tensor": [[1.11, 0.02, -0.04], [0.04, 1.2, -0.06], [0.03, 0.13, 1.32]]}, {"site": "Ca", "mean": 2.8, "tensor": [[3.12, -0.18, 0.05], [-0.19, 2.77, -0.26], [-0.22, -0.07, 2.52]]}, {"site": "V1", "mean": 3.53, "tensor": [[3.39, -0.02, 0.01], [0.31, 3.59, 0.4], [0.18, 0.02, 3.61]]}, {"site": "V2", "mean": 3.42, "tensor": [[3.28, 0.35, 0.06], [0.03, 3.4, 0.18], [0.1, 0.29, 3.58]]}, {"site": "O1", "mean": -1.63, "tensor": [[-1.86, -0.2, 1.07], [-0.11, -0.86, 0.07], [1.19, 0.14, -2.18]]}, {"site": "O2", "mean": -1.7, "tensor": [[-2.31, 0.81, -0.42], [0.89, -1.57, 0.21], [-0.37, 0.05, -1.21]]}, {"site": "O3", "mean": -1.99, "tensor": [[-0.88, -0.56, -0.83], [-0.56, -2.34, -1.8], [-0.86, -1.64, -2.76]]}, {"site": "O4", "mean": -1.79, "tensor": [[-0.97, -0.21, -0.01], [-0.29, -3.4, 0.53], [0.03, 0.28, -1.0]]}, {"site": "O5", "mean": -1.53, "tensor": [[-0.76, -0.02, -0.03], [-0.03, -1.05, 0.43], [-0.04, 0.61, -2.79]]}, {"site": "O6", "mean": -1.78, "tensor": [[-2.69, 0.87, -0.61], [0.73, -1.57, 0.01], [-0.48, 0.19, -1.08]]}, {"site": "O7", "mean": -1.75, "tensor": [[-2.73, -0.85, 0.76], [-0.82, -1.33, 0.3], [0.47, 0.1, -1.21]]}], "infrared_active_frequencies_cm-1": [68, 89, 99, 102, 122, 130, 141, 147, 150, 157, 174, 181, 208, 223, 245, 256, 268, 285, 331, 339, 362, 368, 373, 378, 398, 521, 769, 820, 840, 877, 908, 920, 955], "permittivity_that_each_adds": [0.31, 0.04, 0.32, 0.4, 0.43, 0.09, 0.08, 0.06, 0.08, 0.37, 0.13, 0.06, 0.3, 0.09, 0.39, 0.11, 0.3, 0.04, 0.0, 0.01, 0.05, 0.04, 0.11, 0.01, 0.03, 0.01, 0.28, 0.18, 0.11, 0.19, 0.02, 0.01, 0.01], "other_optical_frequencies_cm-1": [67, 70, 78, 87, 90, 103, 108, 118, 120, 139, 145, 160, 163, 166, 176, 220, 233, 247, 252, 269, 272, 335, 352, 360, 378, 380, 382, 401, 528, 796, 835, 845, 886, 909, 913, 927], "highest_polar_longitudinal_frequency_cm-1": 983}, "ground_state": {"method": "r²SCAN", "program": "dft", "energy_above_hull_meV_per_atom": 0, "magnetic_order": "none"}, "notes_on_the_results": {"notes": ["Of the 4.66 that the ions add to the mean permittivity, 0.43 comes from the vibration at 122 cm⁻¹ (kinetic energy 44% K, 39% O and 14% V), 0.40 from that at 102 cm⁻¹ (63% K and 31% O) and 0.39 from that at 245 cm⁻¹ (51% O, 36% Ca and 12% V). The lowest vibration that adds 0.1 or more is at 68 cm⁻¹ (76% K and 18% O), and adds 0.31. The polar vibrations' mean frequency, weighted by what each adds and taken over inverse squares, is 141 cm⁻¹.", "The lowest optical vibration's kinetic energy is 52% O, 28% K and 18% V, and the highest one's 73% O and 27% V.", "The structure's symmetry forbids piezoelectricity."]}, "run_times": {"this_property": ["r²SCAN DFPT Γ-point phonons, permittivity and Born charges with their ground state (24 atoms, 24 k-points, further k-points of its own for the field's response): 1.8 min on 16 vCPUs (Intel Xeon)."]}}